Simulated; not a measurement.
{"formula": "YAgS2", "space_group": "P-42_1m", "property": "large polarons", "method": {"name": "r²SCAN, by Fröhlich's model and Feynman's solution of it, from the band masses, the Born charges and the vibrations at Γ", "program": "dft", "known_error": "In our tests on six simple semiconductors and halides, the electrons' coupling lay within 20% of the value that follows from measurements in five (listed by Devreese, arXiv:cond-mat/0004497) and was half of it in CuCl (whose measured phonon we took from memory), and holes, edges of d or f bands and compounds of Pb, Bi or Po weren't tested."}, "notes": ["Masses are in electron masses, at the polar phonons' energy from each band edge, and α is the Fröhlich coupling. The model leaves out short-range forces, which can trap a carrier whatever its α.", "The remaining notes are on the crystal's structure and ground state.", "r²SCAN puts Cu's and Ag's filled d levels too high, so such a compound's gap is typically 0.6 to 1.1 eV too narrow, and can close."], "structure": {"cell": {"a": 6.545, "c": 4.093}, "sites": [["Ag", "2a", 0, 0, 0], ["Y", "2c", 0, 0.5, 0.2335], ["S", "4e", 0.2004, 0.7004, 0.7352]], "relaxed_in": "r²SCAN", "starting_structure": "a calculated one from the Open Quantum Materials Database"}, "values": {"electron_frohlich_coupling": 1.15, "electron_polaron_binding_meV": 43, "electron_polaron_mass_m_e": 0.6, "hole_frohlich_coupling": 1.36, "hole_polaron_binding_meV": 51, "hole_polaron_mass_m_e": 0.88, "mean_longitudinal_polar_phonon_meV": 37}, "ground_state": {"method": "r²SCAN", "program": "dft", "energy_above_hull_meV_per_atom": 0, "magnetic_order": "none"}, "notes_on_the_results": {"notes": ["ε∞ is 6.90 and ε₀ is 16.7, and 1/ε∞ − 1/ε₀, as a mean over directions, is 0.0851. The longitudinal polar modes that screen most lie between 31 and 40 meV.", "Electrons, at Γ: the conductivity mass is 0.49, and α uses ⟨√m⟩² = 0.49. Summed over the polar modes, α is 1.15, and with a mean phonon of 37 meV the length √(ħ/2mω) is 14.5 Å. The polaron is bound by 43.0 meV, and its mass is 0.60.", "Holes, at Γ: the conductivity mass is 0.68, and α uses ⟨√m⟩² = 0.68. Summed over the polar modes, α is 1.36, and with a mean phonon of 37 meV the length √(ħ/2mω) is 12.3 Å. The polaron is bound by 50.9 meV, and its mass is 0.88."]}, "run_times": {"this_property": ["r²SCAN DFPT Γ-point phonons, permittivity and Born charges with their ground state (8 atoms, 80 k-points, further k-points of its own for the field's response): 39 s on 16 vCPUs (Intel Xeon).", "r²SCAN single point with band energies (8 atoms, 48 k-points, bands at 49 k-points): 6 s on 4 vCPUs (AMD EPYC).", "Together these used 11 vCPU-minutes."]}}